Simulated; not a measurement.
{"material": "amorphous Be₀.₇Sr₀.₃O₁ on GaN", "family": "amorphous insulators on GaN and silicon carbide", "design": {"channel": "GaN", "host": "Be", "guest": "Sr", "share": 0.3, "nitrogen": 0}, "what": "one cell of amorphous Be₀.₇Sr₀.₃O₁", "formula": "Be46Sr20O66", "method": "Quenched from the melt with the learned potential PET-MAD, which also gave the vibrations, and relaxed with its cell in r²SCAN (our DFT code). The gap with vibrations is from one snapshot, so its difference from the gap at rest is noisy. A gap is at Γ. It passes over one filled level for every 20 anions, and up to as many empty ones that are spread over fewer than ten atoms. The optical permittivity is from r²SCAN in VASP.", "check_against_measurements": {"summary": "Barriers for holes were compared with 18 photoemission values from three groups, mostly of simple oxides on GaN. A change of insulator within one group's values was 0.63 eV off, against 1.03 eV for predicting no change, but among the metal oxides alone it was hardly better than predicting no change. Barriers for electrons failed the same check (1.6 eV off, no better than no change), and oxynitrides, the interface's own dipole and the other properties are unchecked.", "properties": {"barrier for holes": {"bar": "missed, with an error in a change of 0.63 eV, where 0.5 was allowed and predicting no change gives 1.03", "least_change_taken_as_resolved": "0.65 eV"}}, "failed": {"barrier for electrons": "an error in a change of 1.63 eV, against a bar of 0.50 and 1.60 for predicting no change"}}, "known_limit": "Against 12 measured cases on GaN and SiC, ten of this method's conduction edges were within about 0.8 eV, as often high as low. MgO's was about 3 eV too low, and that of an oxide of Al and Ti 1.5 eV too high. So a change in the barrier for electrons between insulators was no better than predicting none.", "caveats": ["By our own rule, a cell is partly crystallised if its cations' strongest Bragg peak is over half a perfect crystal's. Glassy ones have 0.15 to 0.4 of it, and some lie between.", "The hybrid's gaps of these glasses can miss those of real films by about 2 eV either way. Silica's is 9.9 eV against a measured 8.9 (Afanas'ev and Stesmans, 2000), and MgO's barriers on GaN are 2.3 eV for holes and 0.1 for electrons, against a measured 1.2 and 2.8 (Supardan and colleagues, 2019)."], "quench_ps": 13.8, "partly_crystallised": false, "density_g_cm3": 3.257, "optical_permittivity_zz": 2.723, "gap_ev": {"r2scan": 3.657, "hse06": 4.663, "dielectric_dependent_pbe0": 6.438, "dielectric_dependent_pbe0_with_vibrations": 6.141}, "cations": {"Be": {"anions_around": 3.565, "median_bond_angstrom": 1.604}, "Sr": {"anions_around": 6.45, "median_bond_angstrom": 2.582}}, "largest_force_left_ev_angstrom": 0.026, "structure_from_learned_potential": {"lattice_angstrom": [[11.8, 0.0, 0.0], [0.0, 11.8, 0.0], [0.0, 0.0, 11.8]], "sites_fractional": [["Sr", 0.5776, 0.8025, 0.2589], ["Be", 0.0359, 0.6716, 0.364], ["Be", 0.3573, 0.4546, 0.0099], ["Sr", 0.4662, 0.1707, 0.3095], ["O", 0.9834, 0.0796, 0.5609], ["O", 0.237, 0.6266, 0.3452], ["O", 0.6231, 0.0246, 0.9186], ["O", 0.394, 0.3693, 0.6068], ["Be", 0.2491, 0.2983, 0.3314], ["O", 0.1652, 0.2071, 0.3874], ["Be", 0.8444, 0.4592, 0.9555], ["O", 0.3946, 0.9542, 0.6092], ["O", 0.9045, 0.9206, 0.1726], ["Be", 0.9228, 0.9207, 0.8194], ["O", 0.3049, 0.7369, 0.5473], ["O", 0.7553, 0.4147, 0.5053], ["Sr", 0.2506, 0.825, 0.3539], ["Sr", 0.2661, 0.4227, 0.7516], ["Be", 0.5483, 0.1266, 0.988], ["O", 0.0524, 0.764, 0.4521], ["O", 0.6873, 0.9313, 0.1127], ["O", 0.7915, 0.2136, 0.5931], ["Sr", 0.3912, 0.5082, 0.2616], ["O", 0.2967, 0.2651, 0.2054], ["Sr", 0.1116, 0.7179, 0.6392], ["Be", 0.2479, 0.1637, 0.7594], ["O", 0.7516, 0.7698, 0.6253], ["O", 0.4868, 0.4577, 0.0598], ["Be", 0.887, 0.2052, 0.2862], ["Be", 0.9639, 0.0055, 0.6633], ["Be", 0.4613, 0.0644, 0.5763], ["Be", 0.0266, 0.3119, 0.9931], ["O", 0.8791, 0.0341, 0.7599], ["Sr", 0.9462, 0.921, 0.3817], ["Be", 0.5378, 0.5807, 0.0718], ["O", 0.451, 0.8482, 0.413], ["Be", 0.7666, 0.2964, 0.4468], ["Be", 0.6608, 0.5655, 0.8703], ["O", 0.5665, 0.2569, 0.9128], ["Be", 0.5032, 0.3874, 0.9443], ["O", 0.0759, 0.5331, 0.7807], ["O", 0.7941, 0.1114, 0.2444], ["Be", 0.0519, 0.5286, 0.9073], ["Be", 0.8503, 0.7258, 0.2473], ["Be", 0.2171, 0.5675, 0.0186], ["O", 0.0109, 0.1268, 0.2259], ["O", 0.0127, 0.9639, 0.9219], ["Sr", 0.7329, 0.3004, 0.1001], ["O", 0.3744, 0.1812, 0.7723], ["Be", 0.2104, 0.3669, 0.1718], ["Sr", 0.989, 0.7823, 0.0319], ["O", 0.7733, 0.7601, 0.3453], ["O", 0.6643, 0.2161, 0.4092], ["Be", 0.6416, 0.7246, 0.6637], ["O", 0.5778, 0.4584, 0.8598], ["Be", 0.0159, 0.248, 0.1764], ["Be", 0.4065, 0.6587, 0.5949], ["Be", 0.3723, 0.6532, 0.8525], ["Be", 0.7845, 0.3505, 0.62], ["Be", 0.9515, 0.08, 0.9608], ["O", 0.6209, 0.6589, 0.7721], ["Be", 0.3861, 0.2763, 0.5186], ["O", 0.7802, 0.0464, 0.4649], ["O", 0.1672, 0.2368, 0.687], ["O", 0.6129, 0.0177, 0.3109], ["Sr", 0.9776, 0.2294, 0.7498], ["O", 0.6972, 0.3517, 0.7229], ["Sr", 0.6951, 0.1343, 0.7658], ["O", 0.518, 0.7492, 0.6179], ["Be", 0.7063, 0.0406, 0.0235], ["Be", 0.7504, 0.6171, 0.0673], ["O", 0.7981, 0.5359, 0.85], ["O", 0.1408, 0.9903, 0.3569], ["Sr", 0.5579, 0.4731, 0.6422], ["O", 0.9763, 0.6974, 0.2466], ["Be", 0.7937, 0.867, 0.14], ["O", 0.2561, 0.4718, 0.0993], ["Sr", 0.4029, 0.977, 0.8202], ["O", 0.44, 0.7677, 0.8556], ["O", 0.3951, 0.6095, 0.7247], ["O", 0.8983, 0.4101, 0.6893], ["O", 0.0182, 0.1918, 0.9462], ["O", 0.6407, 0.6233, 0.9961], ["O", 0.4175, 0.5648, 0.4939], ["O", 0.9068, 0.3086, 0.2037], ["Be", 0.6629, 0.0424, 0.1935], ["O", 0.7954, 0.7343, 0.1192], ["Be", 0.6864, 0.1421, 0.5262], ["O", 0.1719, 0.4114, 0.2985], ["Be", 0.6527, 0.3482, 0.8529], ["Be", 0.9549, 0.53, 0.7252], ["Sr", 0.6552, 0.8143, 0.921], ["O", 0.3158, 0.5734, 0.9344], ["O", 0.1025, 0.3111, 0.1027], ["O", 0.7826, 0.3393, 0.9073], ["Be", 0.8738, 0.1384, 0.5094], ["O", 0.6179, 0.1298, 0.104], ["O", 0.5007, 0.6492, 0.172], ["O", 0.9218, 0.644, 0.6703], ["O", 0.8586, 0.8069, 0.834], ["O", 0.049, 0.9158, 0.7153], ["Sr", 0.643, 0.8983, 0.4965], ["Be", 0.4929, 0.705, 0.7507], ["Be", 0.7155, 0.0967, 0.3558], ["O", 0.0237, 0.5429, 0.3975], ["Be", 0.345, 0.4469, 0.5073], ["O", 0.4179, 0.1179, 0.9784], ["Be", 0.112, 0.1087, 0.32], ["Be", 0.8007, 0.4164, 0.7889], ["Be", 0.1608, 0.5203, 0.3815], ["O", 0.3677, 0.3472, 0.9266], ["O", 0.8396, 0.0798, 0.0294], ["O", 0.3587, 0.3455, 0.4066], ["Be", 0.0999, 0.98, 0.8208], ["Be", 0.8856, 0.0519, 0.1606], ["Sr", 0.9987, 0.4977, 0.1775], ["O", 0.813, 0.5067, 0.0789], ["Be", 0.4231, 0.2248, 0.8867], ["O", 0.0967, 0.6107, 0.0014], ["Sr", 0.2024, 0.0697, 0.5432], ["Sr", 0.0529, 0.3484, 0.4843], ["Sr", 0.84, 0.6098, 0.4878], ["O", 0.3967, 0.1502, 0.5041], ["Be", 0.2896, 0.6174, 0.47], ["Be", 0.8434, 0.7366, 0.7207], ["O", 0.2044, 0.0518, 0.8223], ["O", 0.889, 0.2383, 0.4126], ["Sr", 0.2334, 0.1632, 0.0308], ["Be", 0.409, 0.8401, 0.5385], ["O", 0.9816, 0.4256, 0.9521], ["O", 0.2171, 0.502, 0.5142], ["O", 0.5923, 0.077, 0.5955]]}, "structure_after_r2scan": {"lattice_angstrom": [[11.584, -0.052, -0.146], [-0.052, 11.752, -0.345], [-0.146, -0.345, 12.083]], "sites_fractional": [["Sr", 0.5757, 0.8105, 0.2564], ["Be", 0.0318, 0.68, 0.3709], ["Be", 0.3574, 0.4503, 0.0136], ["Sr", 0.4675, 0.1766, 0.3045], ["O", 0.9825, 0.0657, 0.56], ["O", 0.2451, 0.6271, 0.35], ["O", 0.6268, 0.0249, 0.9129], ["O", 0.3878, 0.3687, 0.6035], ["Be", 0.2485, 0.3036, 0.3276], ["O", 0.1644, 0.2151, 0.383], ["Be", 0.8442, 0.4619, 0.9583], ["O", 0.3838, 0.9599, 0.5999], ["O", 0.9098, 0.925, 0.1664], ["Be", 0.922, 0.9164, 0.8117], ["O", 0.3072, 0.7374, 0.552], ["O", 0.7579, 0.4096, 0.5162], ["Sr", 0.2546, 0.8267, 0.3661], ["Sr", 0.27, 0.4199, 0.7559], ["Be", 0.5491, 0.125, 0.9822], ["O", 0.0585, 0.775, 0.4582], ["O", 0.6901, 0.9347, 0.1029], ["O", 0.7935, 0.2078, 0.5925], ["Sr", 0.3968, 0.5091, 0.2651], ["O", 0.2958, 0.2686, 0.2028], ["Sr", 0.1153, 0.7136, 0.6371], ["Be", 0.2513, 0.1624, 0.7558], ["O", 0.7496, 0.7539, 0.6295], ["O", 0.491, 0.4527, 0.0611], ["Be", 0.883, 0.2093, 0.2902], ["Be", 0.9605, 0.9924, 0.6577], ["Be", 0.4594, 0.0634, 0.5657], ["Be", 0.0252, 0.3155, 0.9928], ["O", 0.8715, 0.0226, 0.7487], ["Sr", 0.9513, 0.9221, 0.373], ["Be", 0.5336, 0.5808, 0.0726], ["O", 0.4634, 0.8371, 0.4239], ["Be", 0.7675, 0.289, 0.4554], ["Be", 0.6562, 0.5643, 0.8745], ["O", 0.567, 0.2561, 0.9119], ["Be", 0.5029, 0.3834, 0.944], ["O", 0.0805, 0.5332, 0.7891], ["O", 0.7923, 0.1122, 0.2435], ["Be", 0.056, 0.5311, 0.9124], ["Be", 0.846, 0.7273, 0.2497], ["Be", 0.2224, 0.5713, 0.0249], ["O", 0.0117, 0.1324, 0.219], ["O", 0.0127, 0.9685, 0.9165], ["Sr", 0.7354, 0.303, 0.0948], ["O", 0.3818, 0.1773, 0.7649], ["Be", 0.209, 0.3701, 0.1713], ["Sr", 0.9854, 0.7882, 0.0188], ["O", 0.7695, 0.7608, 0.3475], ["O", 0.6612, 0.2116, 0.4132], ["Be", 0.6371, 0.7231, 0.6746], ["O", 0.5712, 0.4553, 0.8594], ["Be", 0.0134, 0.2567, 0.1822], ["Be", 0.4045, 0.6605, 0.6057], ["Be", 0.3692, 0.6519, 0.8606], ["Be", 0.7867, 0.3451, 0.6268], ["Be", 0.9531, 0.0842, 0.9599], ["O", 0.6169, 0.6559, 0.7768], ["Be", 0.3862, 0.2765, 0.5104], ["O", 0.7775, 0.0404, 0.4551], ["O", 0.1699, 0.236, 0.6871], ["O", 0.605, 0.0205, 0.2943], ["Sr", 0.9798, 0.2206, 0.7452], ["O", 0.6962, 0.3458, 0.7253], ["Sr", 0.6912, 0.1301, 0.7607], ["O", 0.5122, 0.7589, 0.6377], ["Be", 0.71, 0.0439, 0.0199], ["Be", 0.7464, 0.619, 0.0694], ["O", 0.7956, 0.5366, 0.8571], ["O", 0.147, 0.9949, 0.3417], ["Sr", 0.5596, 0.4681, 0.6465], ["O", 0.975, 0.7057, 0.2563], ["Be", 0.7955, 0.8701, 0.1375], ["O", 0.257, 0.4736, 0.1014], ["Sr", 0.4013, 0.9738, 0.8075], ["O", 0.4364, 0.7691, 0.8666], ["O", 0.3868, 0.6115, 0.7302], ["O", 0.9006, 0.4032, 0.6991], ["O", 0.0174, 0.1957, 0.9392], ["O", 0.6345, 0.6249, 0.9981], ["O", 0.4231, 0.5649, 0.5047], ["O", 0.9043, 0.3165, 0.2192], ["Be", 0.6628, 0.0476, 0.1851], ["O", 0.7932, 0.7366, 0.1242], ["Be", 0.685, 0.135, 0.5224], ["O", 0.1714, 0.416, 0.2962], ["Be", 0.6513, 0.3466, 0.852], ["Be", 0.961, 0.5245, 0.7273], ["Sr", 0.65, 0.8154, 0.9264], ["O", 0.3206, 0.5707, 0.9409], ["O", 0.0954, 0.3154, 0.1049], ["O", 0.7831, 0.3401, 0.9072], ["Be", 0.8749, 0.1306, 0.5083], ["O", 0.6186, 0.1331, 0.0979], ["O", 0.4935, 0.6508, 0.1716], ["O", 0.9243, 0.632, 0.669], ["O", 0.8594, 0.8018, 0.8336], ["O", 0.0446, 0.9069, 0.7166], ["Sr", 0.6563, 0.8843, 0.5023], ["Be", 0.4873, 0.7058, 0.7612], ["Be", 0.711, 0.0926, 0.3511], ["O", 0.0222, 0.5512, 0.3971], ["Be", 0.3448, 0.4485, 0.5088], ["O", 0.4165, 0.1151, 0.9682], ["Be", 0.1151, 0.113, 0.3097], ["Be", 0.8025, 0.4138, 0.7943], ["Be", 0.1618, 0.5256, 0.3813], ["O", 0.3622, 0.3412, 0.9275], ["O", 0.8439, 0.0865, 0.0317], ["O", 0.3625, 0.3484, 0.4046], ["Be", 0.0997, 0.9796, 0.8181], ["Be", 0.8922, 0.057, 0.1595], ["Sr", 0.0025, 0.5078, 0.1773], ["O", 0.811, 0.5092, 0.0805], ["Be", 0.4232, 0.2198, 0.8831], ["O", 0.1016, 0.6181, 0.0077], ["Sr", 0.2017, 0.079, 0.5331], ["Sr", 0.0511, 0.3592, 0.4794], ["Sr", 0.8322, 0.6056, 0.4865], ["O", 0.3999, 0.1499, 0.4927], ["Be", 0.2957, 0.6195, 0.4725], ["Be", 0.8447, 0.7245, 0.7227], ["O", 0.203, 0.0565, 0.8171], ["O", 0.8914, 0.2317, 0.4177], ["Sr", 0.2319, 0.1659, 0.0242], ["Be", 0.413, 0.8384, 0.5442], ["O", 0.9842, 0.4306, 0.9557], ["O", 0.2165, 0.5072, 0.5107], ["O", 0.5928, 0.0701, 0.5884]]}, "run_times": ["r²SCAN and HSE06 on the channel's crystal in our DFT code (4 atoms): 11 s on 16 vCPUs (Intel Xeon).", "melt, quench and vibrations of the glass with PET-MAD, 6 runs (132 atoms): 1,200 to 2,584 s each on 4 vCPUs (AMD EPYC, Intel Xeon).", "r²SCAN relaxation of the glass in our DFT code, 6 runs (132 atoms): 157 to 358 s each on 16 vCPUs (AMD EPYC, Intel Xeon).", "levels of the glass in our DFT code, once with HSE06 and twice with dielectric-dependent PBE0, 6 runs (132 atoms): 187 to 289 s each on 16 vCPUs (AMD EPYC, Intel Xeon).", "melt and quench of the insulator on the channel with PET-MAD, 10 runs (317 atoms): 749 to 1,668 s each on 16 vCPUs (AMD EPYC, Intel Xeon).", "r²SCAN relaxation of the stack in our DFT code, 10 runs (407 atoms): 476 to 1,625 s each on 16 vCPUs (AMD EPYC, Intel Xeon)."]}